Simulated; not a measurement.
{"series": "Loss of Me from HfMe3Z as a radical, in the gas", "what_changes": "the ligand Z, which stays", "about": "These values are gathered from the members' own records, and the series may have further members that aren't given here. A pair of members is compared in the methods that have both. The methods disagree on it if two put it in opposite orders, each by more than any stated margin, and it's otherwise too close to tell if one is within that margin. Signs are counted likewise. A percentage is null where the mean size is within the margin. Agreement between methods doesn't show that they're right.", "quantities": [{"quantity": "the reaction's enthalpy at 298 K, in kJ/mol", "methods_and_checks": ["Single points, in Gaussian bases, on PBE0-D3(BJ) structures, with shared vibrational and spin–orbit terms. CCSD(T) is in a triple-zeta basis, with MP2's correction to quadruple zeta. A member may never have been made. The check that follows covers only the members that are marked as within it. On 30 measured transition metals' bond enthalpies (nearly all to F, Cl or methyl, and none of them to Zr or Hf), ωB97M-V is off by a mean of 18 kJ/mol (4.8%), and passes the marks that were set beforehand."], "members": [{"member": "HfCpMe3 (Z = Cp)", "ωB97M-V": 332.3, "PBE0-D3(BJ)": 318.6, "r²SCAN-D4": 307.8, "ωB97M(2)": 332.8, "CCSD(T)": 326.2}, {"member": "Hf(MeCp)Me3 (Z = MeCp, methylcyclopentadienyl)", "ωB97M-V": 332.5, "PBE0-D3(BJ)": 318.5, "r²SCAN-D4": 307.1, "ωB97M(2)": 332.8, "CCSD(T)": 326.1}, {"member": "HfMe4 (Z = Me)", "ωB97M-V": 344.6, "PBE0-D3(BJ)": 330.2, "r²SCAN-D4": 318.8, "ωB97M(2)": 342.3, "CCSD(T)": 338.5}], "agreement": {"margin": 4.0, "all methods": {"on_each_member's_sign": {"agree": 3, "disagree": 0}, "on_each_pair's_order": {"agree": 2, "disagree": 0, "too_close_to_tell": 1}}, "PBE0-D3(BJ) against ωB97M-V": {"on_each_member's_sign": {"agree": 3, "disagree": 0}, "on_each_pair's_order": {"agree": 2, "disagree": 0, "too_close_to_tell": 1}, "mean_difference": -14.0, "mean_absolute_difference_as_percent_of_the_mean_size": 4.2, "mean_absolute_difference_in_changes_between_members_as_percent_of_their_mean_size": 5.7}, "r²SCAN-D4 against ωB97M-V": {"on_each_member's_sign": {"agree": 3, "disagree": 0}, "on_each_pair's_order": {"agree": 2, "disagree": 0, "too_close_to_tell": 1}, "mean_difference": -25.2, "mean_absolute_difference_as_percent_of_the_mean_size": 7.5, "mean_absolute_difference_in_changes_between_members_as_percent_of_their_mean_size": 10.6}, "ωB97M(2) against ωB97M-V": {"on_each_member's_sign": {"agree": 3, "disagree": 0}, "on_each_pair's_order": {"agree": 2, "disagree": 0, "too_close_to_tell": 1}, "mean_difference": -0.5, "mean_absolute_difference_as_percent_of_the_mean_size": 0.3, "mean_absolute_difference_in_changes_between_members_as_percent_of_their_mean_size": 22.8}, "CCSD(T) against ωB97M-V": {"on_each_member's_sign": {"agree": 3, "disagree": 0}, "on_each_pair's_order": {"agree": 2, "disagree": 0, "too_close_to_tell": 1}, "mean_difference": -6.2, "mean_absolute_difference_as_percent_of_the_mean_size": 1.8, "mean_absolute_difference_in_changes_between_members_as_percent_of_their_mean_size": 2.4}}}, {"quantity": "the length of the bond that breaks, in Å", "methods_and_checks": ["Relaxed in PBE0-D3(BJ), in the DFT code. On 33 measured gas-phase bond lengths, PBE0-D3(BJ) is off by a mean of 0.009 Å (0.5%), and passes the marks that were set beforehand."], "members": [{"member": "HfCpMe3 (Z = Cp)", "PBE0-D3(BJ)": 2.213}, {"member": "Hf(MeCp)Me3 (Z = MeCp, methylcyclopentadienyl)", "PBE0-D3(BJ)": 2.216}, {"member": "HfMe4 (Z = Me)", "PBE0-D3(BJ)": 2.199}]}]}